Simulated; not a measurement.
{"formula": "KTlBr2", "space_group": "P4/mmm", "property": "band gap under pressure", "method": {"name": "r²SCAN+rVV10, from cells of slightly less and more volume with the shape and atoms relaxed, at 0 K", "program": "dft", "known_error": "In our tests of r²SCAN on nine mostly stiff crystals without moments, the gap's dE/d ln V was on average 1.0 eV from the measured one and its dE/dP 7 meV per GPa, though a soft crystal's error per GPa can be many times that."}, "notes": ["The slopes leave out spin–orbit coupling, which can change them.", "The remaining notes are on the crystal's structure and ground state.", "Without spin–orbit coupling, the gap in r²SCAN+rVV10 of a halide of Tl or Pb is typically about 10% too narrow.", "With spin–orbit coupling a gap in r²SCAN+rVV10 is usually too narrow, so it needn't be nearer the real one than the gap without."], "values": {"gap_slope_with_pressure_meV_per_GPa": -187, "gap_slope_with_log_volume_eV": 3.72, "least_direct_gap_slope_with_log_volume_eV": 3.72, "hydrostatic_bulk_modulus_GPa": 19.9}, "structure": {"cell": {"a": 4.649, "c": 6.568}, "sites": [["K", "1a", 0, 0, 0], ["Tl", "1d", 0.5, 0.5, 0.5], ["Br", "1b", 0, 0, 0.5], ["Br", "1c", 0.5, 0.5, 0]], "relaxed_in": "r²SCAN+rVV10", "starting_structure": "a calculated one from the Open Quantum Materials Database"}, "ground_state": {"method": "r²SCAN+rVV10", "program": "dft", "energy_above_hull_meV_per_atom": 14, "band_gap_eV": 2.67, "band_gap_with_spin_orbit_eV": 2.28, "magnetic_order": "none"}, "notes_on_the_results": {"notes": ["With 2% less and more volume (steps of 0.02 in ln V), and the shape and atoms relaxed, the pressure changes by +0.42 and −0.38 GPa, which is a bulk modulus of 19.9 GPa. Each 1% of volume changes a by 0.33% and c by 0.33%.", "The r²SCAN+rVV10 gap changes by −76 meV when squeezed and by +73 meV when stretched, so dE/d ln V is 3.72 eV and dE/dP is −187.2 meV per GPa.", "The gap stays direct, so the least direct gap has nearly the same slope."]}, "run_times": {"this_property": ["r²SCAN+rVV10 relaxation in a fixed cell, 5 runs (4 atoms, 256 k-points, 1 step): 6 to 10 s each on 4 vCPUs (Intel Xeon), summing to 40 s.", "r²SCAN+rVV10 single point with band energies, 3 runs (4 atoms, 64 k-points): from 6 s to 8 s (both of those: bands at 42 k-points) on 4 vCPUs (Intel Xeon), summing to 21 s.", "Together these used 4.1 vCPU-minutes."]}}